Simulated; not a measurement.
{"formula": "TiNbVW", "space_group": "F-43m", "property": "optical response and colour of a metal", "method": {"name": "r²SCAN", "program": "dft", "known_error": "In our tests on 21 metals, its reflectance near 633 nm missed the measured one by 4 percentage points in the median, but by 19 to 28 in copper, TiN and AuAl₂, and in an earlier test by 38 in VN."}, "notes": ["The spectrum is that of independent particles, without local fields or spin–orbit coupling. The free electrons' damping isn't calculated, but taken as 0.1 eV. The transitions between bands are smeared by 0.1 eV, and their lifetimes, which would smooth peaks and dips, are left out.", "A reflectance is a flat surface's at normal incidence, and the colour is that of its mirror reflection in daylight. They and ε are means over polarisations. The film is free-standing and has that mean ε, and the sunlight is AM1.5G. The sphere is far smaller than the wavelength, and a value for a range is a mean over photon energy.", "These are the figures of the magnetic order that is given, and can change much with that order. The plasma energy and colour can be far off if the moments are false.", "The lowest plasmon is taken as the first energy at which ε₁ rises through zero with an ε₂ under 2, or under 5 if that zero is sharp. The strongest peak of energy loss can lie far higher. Over 8 eV ε₁ often grazes zero, so the plasmon can be many eV wide, and another zero could have counted. Its energy hasn't been tested against measurement.", "The remaining notes are on the crystal's structure and ground state.", "r²SCAN can give a metal moments that are too large, or that the real one lacks, and can choose the wrong order."], "values": {"unscreened_plasma_energy_of_free_electrons_eV": 5.49, "lowest_plasmon_eV": 10.17, "interband_onset_eV": null, "reflectance_percent": {"450 nm": 51, "550 nm": 54, "633 nm": 56, "650 nm": 57}, "permittivity_at_633_nm": {"ε1": -0.49, "ε2": 23}, "interband_ε2": {"0.5 eV": 79, "0.75 eV": 48, "1 eV": 39, "1.25 eV": 30, "1.5 eV": 27, "2 eV": 22, "3 eV": 20, "5 eV": 15}, "plasmonic_quality_−ε1/ε2_at_633_nm": 0.02, "colour_CIELAB": {"L*": 79, "a*": 0, "b*": 2, "C*": 2}, "sunlight_absorbed_by_an_opaque_piece_percent": 38, "daylight_through_a_10_nm_film_percent": 20, "absorption_of_a_small_sphere_in_water_um2_per_um3": {"400 to 700 nm": 12, "700 to 1350 nm": 4.7}, "mean_interband_ε2_from_800_to_2500_nm": 41}, "structure": {"cell": {"a": 6.381}, "sites": [["Ti", "4a", 0, 0, 0], ["Nb", "4c", 0.25, 0.25, 0.25], ["V", "4d", 0.75, 0.75, 0.75], ["W", "4b", 0.5, 0.5, 0.5]], "relaxed_in": "r²SCAN", "starting_structure": "a calculated one from the Alexandria database"}, "ground_state": {"method": "r²SCAN", "program": "dft", "energy_above_hull_meV_per_atom": 73, "magnetic_order": "ferromagnetic"}, "notes_on_the_results": {"notes": ["The mean ε₁ first rises through zero at 2.01 eV, but with an ε₂ of 22 that is too damped to count as a plasmon. The lowest zero that is sharp, or has little loss, is the plasmon at 10.17 eV.", "Up to 8 eV, the mean ε₂ of the transitions between bands has a local peak of 23 at 4.5 eV. It is already over 1 at 0.3 eV, the lowest energy that is looked at, so no onset is given. A clear window, in which it stays under 1 just above the plasmon, is looked for only where the plasmon lies under 5 eV.", "Between 0.5 and 5 eV, a small sphere of it in water absorbs with its most prominent peak at 3.60 eV, where its cross-section for each volume is 23 μm² per μm³ and ε is 1.8 + 15i. By 5 eV that cross-section has risen further, to 30. The sphere's plasmon needs ε₁ near −3.5 and a small ε₂."]}, "run_times": {"this_property": ["r²SCAN single point with independent-particle optics (4 atoms, 3,456 k-points, 69 bands, k·p interpolation between the k-points, spin-polarised): 1.7 min on 4 vCPUs (Intel Xeon)."]}}